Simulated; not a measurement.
{"formula": "MnRu2", "space_group": "Cmcm", "property": "magnetic ordering temperature, exchange couplings and magnons", "method": {"name": "r²SCAN linear response, with a classical Monte Carlo", "program": "The DFT code and UppASD 6.0.2"}, "notes": ["The spins are turned slightly, with all the electrons free to relax, and the energy is mapped on E = −Σ J e·e over pairs of unit vectors, so a positive J favours parallel spins.", "The model leaves out anisotropy, which can hold a collinear order against a small gain.", "The Curie–Weiss temperature is much rougher than an ordering temperature, and can have the wrong sign where couplings compete.", "A coupling's neighbours are the number of such pairs that an atom of its first site has, on average.", "An element's sites are numbered as they come in the structure.", "The remaining notes are on the crystal's structure and ground state.", "r²SCAN can give a metal moments that are too large, or that the real one lacks, and can choose the wrong order.", "r²SCAN's large moments on Mn made several metals' volumes over 5% too large in our tests."], "caution": "Some of these results are doubtful; see the notes after them.", "values": {"neel_temperature_K": null, "mean_field_temperature_K": null, "curie_weiss_temperature_K": -236, "model_keeps_the_order": false, "magnon_bandwidth_meV": null, "mean_spins_with_what_they_induce_μB": {"Mn": 2.48}, "chief_couplings": [{"pair": "Mn–Mn", "distance_Å": 2.67, "neighbours": 2, "spins": "opposed", "J_meV": -30.6}, {"pair": "Mn–Mn", "distance_Å": 2.74, "neighbours": 2, "spins": "opposed", "J_meV": -26.0}, {"pair": "Mn–Mn", "distance_Å": 3.82, "neighbours": 2, "spins": "parallel", "J_meV": 10.1}, {"pair": "Mn–Mn", "distance_Å": 3.82, "neighbours": 2, "spins": "parallel", "J_meV": -2.2}, {"pair": "Mn–Mn", "distance_Å": 4.27, "neighbours": 2, "spins": "parallel", "J_meV": 9.6}, {"pair": "Mn–Mn", "distance_Å": 5.08, "neighbours": 4, "spins": "opposed", "J_meV": -4.7}, {"pair": "Mn–Mn", "distance_Å": 5.47, "neighbours": 2, "spins": "parallel", "J_meV": -7.3}, {"pair": "Mn–Mn", "distance_Å": 7.03, "neighbours": 2, "spins": "opposed", "J_meV": 9.8}, {"pair": "Mn–Mn", "distance_Å": 7.03, "neighbours": 2, "spins": "parallel", "J_meV": 6.5}, {"pair": "Mn–Mn", "distance_Å": 7.03, "neighbours": 4, "spins": "half opposed", "J_meV": 1.3}]}, "structure": {"cell": {"a": 2.737, "b": 13.789, "c": 4.274}, "sites": [["Mn", "4c", 0, 0.0581, 0.25], ["Ru", "4c", 0, 0.3898, 0.25], ["Ru", "4c", 0, 0.7243, 0.25]], "relaxed_in": "r²SCAN", "starting_structure": "a calculated one from the Alexandria database"}, "ground_state": {"method": "r²SCAN", "program": "dft", "energy_above_hull_meV_per_atom": 35, "magnetic_order": "antiferromagnetic"}, "notes_on_the_results": {"notes": ["In this calculation it is a metal. The moment on Ru2 (0.19 μB) counts as induced, and not as a spin. Induced moments are by Hirshfeld's partitioning.", "All of one atom's couplings add up to: Mn +149 meV. In such a sum each counts as positive where it favours this order. The model fades them out between 12 and 24 Å, and each sum is of the faded ones, though the chief couplings are given whole. Pairs that the crystal's symmetry relates have different couplings in this order, which no Heisenberg model on a rigid lattice would give. The couplings are therefore averaged, and then add up to: Mn +174 meV. In the model, parallel spins lie 117 meV per spin above this order, with the structure held.", "Cooled in UppASD, the model ends in a spiral or canted state, 13 meV per spin below this order. That gain is 13.2% of the cooled state's energy. In that state the Mn–Mn pairs at 7.03 Å that are opposed in this order have a mean cosine of +0.70, and the Mn–Mn pairs at 9.09 Å that are parallel in this order have a mean cosine of −0.95. That is for the averaged couplings. With those that were calculated, a small turn lowers this order's energy markedly, so a canted state or another order may lie lower.", "In a classical Monte Carlo (UppASD) the cooled state orders at 588 K, against 774 K in mean field. Since that state isn't the collinear order that was calculated, neither of its temperatures is given as a value. Couplings from small turns may not hold so far from the calculated order, so they suggest only that turning some spins would lower it.", "The response is on a k-mesh of 576 points, with a smearing of 0.1 eV.", "A metal's distant couplings converge slowly. In our test on 142 metals of up to 16 atoms, by the force theorem, a k-mesh 1.5 times as fine, with the couplings faded out by 36 Å, changed the mean-field temperature by a median 1%. It changed those stiffnesses and magnon speeds that we would give as values by a median 3%, and one in ten by over 14%, and it reversed the order's stability against small turns in 9 of the metals."]}, "run_times": {"this_property": ["r²SCAN single point (12 atoms, 96 k-points, spin-polarised, light settings): 18 s on 4 vCPUs (Intel Xeon).", "r²SCAN single point with exchange couplings (12 atoms, 576 k-points, spin-polarised): 51 min on 16 vCPUs (Intel Xeon).", "UppASD, classical Heisenberg Monte Carlo temperature scan with the model's ground state (4 spins and 2,876 couplings per cell, supercells of some thousands of spins): 12 min on 4 vCPUs (AMD EPYC).", "Together these used 14 vCPU-hours."]}}